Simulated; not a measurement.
{"formula": "TiF3", "space_group": "R-3c", "property": "relaxed structure and ground state", "method": {"name": "vdW-DF3-opt2", "program": "VASP 6.6.1", "in_general": "The crystal is relaxed with density functional theory in VASP, a plane-wave PAW code, using vdW-DF3-opt2, a nonlocal van der Waals functional, with spin. DFT starts from a learned potential's guess (PET-MAD or PET-OMat) where that lies near the starting structure, and from the starting structure too where the guess goes far. A few collinear magnetic orders are tried wherever a moment survives, and the relaxation keeps the starting symmetry unless such an order lowers it. All this is at 0 K, for perfectly ordered crystals, without zero-point energy, spin–orbit coupling or a Hubbard U. VASP gives the energies, forces and stresses, and our own optimiser moves the atoms and the cell, with the stress corrected for the finite cutoff.", "caveats": ["The ground state's runs didn't search the filling of the open d or f shell, so a state of lower energy, perhaps with a gap, may have been missed."]}, "structure": {"cell": {"a": 5.539, "c": 13.568}, "sites": [["Ti", "6b", 0, 0, 0], ["F", "18e", 0.4952, 0, 0.25]], "relaxed_in": "vdW-DF3-opt2", "starting_structure": "a measured one from the Crystallography Open Database", "before_relaxation": {"space_group": "R-3c", "cell": {"a": 5.434, "c": 13.642}, "sites": [["Ti", "6b", 0, 0, 0], ["F", "18e", 0.4397, 0, 0.25]]}}, "values": {"volume_Å3_per_atom": 15.02, "density_g_per_cm3": 2.9, "formation_energy_eV_per_atom": -3.462, "band_gap_eV": 0.0, "magnetic_order": "ferromagnetic", "net_spin_moment_μB_per_formula_unit": 1.0, "largest_atomic_spin_moment_μB": 0.71}, "measured": ["Measured at an unlisted temperature: a = 5.434 Å and c = 13.642 Å (Hoppe and Becker, Zeitschrift für anorganische und allgemeine Chemie 568, 126, 1989; COD 1540115). The relaxed volume is 3.3% larger. In the measured cell, the relaxed fractional coordinates put the farthest atom 0.30 Å from its measured place."], "notes_on_the_results": {"notes": ["Relaxed TiF₃: space group R-3c, which is within 0.1 Å of space group Pm-3m, 8 atoms in the primitive cell, 15.02 Å³ per atom, 2.90 g/cm³", "Neighbours: Ti has 6 F at 1.96 Å [TiF₆ octahedron]. F has 2 Ti at 1.96 Å (178° apart). The shortest Ti–Ti distance is 3.92 Å.", "DFT ends in this structure both from the starting structure and from a learned potential's guess.", "Formation energy: −3.462 eV per atom, from ω-Ti (space group P6/mmm; vdW-DF3-opt2 puts this form 12 meV per atom lower than hcp Ti) and F₂ molecules.", "Magnetism: ferromagnetic, with a net moment of 1.00 μB per formula unit (μ₀M = 0.194 T). The pairs that F bridges at over 140° are Ti–F–Ti at 3.92 Å (178°). The moments within atomic spheres, whose radii are about 0.4 of each atom's shortest bond and so grow with it, are Ti 0.71 μB.", "This is the lowest state found from ten collinear starts. On the structure relaxed from parallel spins, rougher runs with fewer k-points give the states these energies in meV per Ti, by the share of Ti–Ti pairs that are opposed: parallel, 0; 1/6 at 3.92 Å, +25; 1/3 at 3.92 Å, +31; half at 3.92 Å, +38. With each relaxed and with the full k-points, the best other state of short period lies 30 meV per Ti higher. An order that turns over less often, as with two layers up and two down, or unevenly, as with one spin in four, lies closer to parallel spins, at +19.0 meV per Ti with the full k-points, but isn't counted as the best other state. The list leaves out further states, from +61 up.", "The Ti ions lie on a symmetry axis with their d level partly filled. Uniform strains that split it led to no clearly lower state, but no run started from a Jahn–Teller distortion that alternates from ion to ion. So vdW-DF3-opt2 could have missed a gap that needs such a distortion, or an order of the orbitals or charges.", "Band gap (vdW-DF3-opt2): none, so it is a metal. The density of states at the Fermi level, averaged over about 0.1 eV, is 0.54 per eV per atom. Its spin polarisation is 100%, in favour of the majority spin. It is a half-metal: the minority spin has a gap of 5.86 eV, with the Fermi level 5.50 eV above the gap's lower edge."]}, "run_times": {"this_calculation": ["VASP, vdW-DF3-opt2 single point, 11 runs (8 atoms, light settings): from 31 s (50 k-points, spin-polarised) to 1.7 min (128 k-points, spin-polarised) on 16 vCPUs (AMD EPYC), summing to 10 min.", "VASP, vdW-DF3-opt2 single point, 5 runs (spin-polarised, light settings): from 63 s (16 atoms, 64 k-points) to 4.3 min (32 atoms, 32 k-points) on 32 vCPUs (AMD EPYC), summing to 11 min.", "The learned potential PET-OMat, finite-difference Hessian to precondition DFT's relaxation, 10 runs: from 8 s (8 atoms) to 13 s (32 atoms) on 4 vCPUs, summing to 1.7 min.", "VASP, vdW-DF3-opt2 relaxation, 7 runs (8 atoms): from 2.5 min (4×4×4 k-mesh, spin-polarised, 3 steps) to 12 min (196 k-points, spin-polarised, 10 steps) on 16 vCPUs (AMD EPYC), summing to 49 min.", "VASP, vdW-DF3-opt2 relaxation, 4 runs (spin-polarised): from 11 min (16 atoms, 200 k-points, 3 steps) to 67 min (32 atoms, 50 k-points, 10 steps) on 32 vCPUs (AMD EPYC), summing to 3.0 h.", "VASP, vdW-DF3-opt2 single point with band energies (8 atoms, 8×8×8 k-mesh, bands at 114 k-points, spin-polarised): 3.4 min on 16 vCPUs (AMD EPYC).", "Together these used 119 vCPU-hours."]}}